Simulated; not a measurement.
{"subject": "a clean grain boundary", "material": "Ta (bcc)", "boundary": "Σ17 (410)[001] symmetric tilt boundary", "method": "Plane-wave PAW DFT in our DFT code, at 0 K, without vibrations or spin–orbit coupling. The cell is a periodic bicrystal of 62 atoms, with two equivalent boundaries about 13 Å apart. r²SCAN relaxed its atoms (to 0.01 eV/Å, from a shaken start in place of the program's test for saddles) and its third vector, with the other two held at r²SCAN's bulk lattice. The boundary's energy is the bicrystal's excess over the perfect crystal, on the same k-points in the plane. The work of separation is the energy to part one boundary into two faces in the same repeat, so it has no plastic work and no larger reconstruction. The faces are as the cut leaves them, and may keep part of the boundary. r²SCAN relaxed the faces on a coarser mesh, and their energy is on the bicrystal's. The values in PBEsol and RPBE are single points on r²SCAN's structures, scaled evenly to each method's own bulk volume. The bicrystal's mesh has 80 k-points, a Gaussian smearing of 0.15 eV is extrapolated to none, and the smooth cutoff's middle is 450 eV in r²SCAN, 450 eV in PBEsol and 450 eV in RPBE. The search for lower electronic states was on for these energies.", "search": "Potentials only proposed the structures. 1,112 trials, many with annealing, varied the grains' slide and the boundary's number of atoms, in repeats of up to 2 coincidence cells. Most ran on the learned potential NEP89, and the learned potential PET-MAD ranked the best. The first two searches, which were independent, ended on the same energy. r²SCAN relaxed 5 candidates, and this is the lowest that ended soundly, or the simplest within 0.003 J/m² plus 0.7% of it. The cut is the weakest that the potential found among 50 flat and wavy ones, with the two weakest compared in r²SCAN.", "lab_check": "This sort missed its lab check, of clean boundaries in metals. The median of three of our higher-energy boundaries stood for a polycrystal. The energies were measured hot, and ours are at 0 K. Works of separation are unchecked.", "our_tests": "These are of samples from all our crystals. Of 62 boundaries searched again, about three times as long and from other seeds, 4 fell by 3 to 5% in energy and no other by over 1%. In 30, grains 1.7 times as thick changed the energy by 1.3% on average (at most 6.5%), and the excess volume by 0.03 Å (10% of its mean). Relaxing 13 again, with no symmetry and the program's own tolerances and test for saddles, left 12 within 0.5%, while one grain of the other transformed. On six, VASP's r²SCAN was within 3% of our DFT code's in the work of separation, and in the energy within 4%, or 0.003 J/m² for a twin of 0.02.", "geometry": {"relation": "The upper grain is the lower one turned by 180° about the boundary's normal.", "disorientation_deg": 28.1, "lower_grain's_directions": {"x": "[001]", "y": "[1-40]"}, "r²SCAN_lattice_constants_A": [3.305, 3.305, 3.305], "in_series": ["symmetric tilt about [001], at 28.1° (the tilt angle, which is 0° on (100))"]}, "boundary_energy_J_m2": {"r²SCAN": 1.484, "PBEsol": 1.487, "RPBE": 1.363}, "work_of_separation_J_m2": {"r²SCAN": 4.06, "PBEsol": 4.24, "RPBE": 3.47}, "agreement": "The methods agree on the sign of the boundary's energy, and span 8% of r²SCAN's value. The methods agree on the sign of the work of separation, and span 19% of r²SCAN's value.", "r²SCAN_plain_faces": {"about": "r²SCAN relaxed the perfect crystal's slab, 14 Å thick or more and in its smallest repeat, at the flat cut on this plane that the potential found weakest. Where the grains' planes differ, it's the mean of their two slabs. The work to those faces is the work of that cleaving less the boundary's energy.", "work_of_cleaving_the_perfect_crystal_J_m2": 5.53, "work_of_separation_to_those_faces_J_m2": 4.05}, "r²SCAN_form": {"about": "A bond joins atoms within 3.99 Å. An atom is disturbed if its nearest shells, of twelve or more atoms, lie, as a root mean square, over a tenth of the shortest bond from their places in either grain. A hole's radius is the distance from its middle to the nearest nucleus. Counts are for one boundary.", "excess_volume_A3_per_A2": 0.18, "repeat_in_coincidence_cells": 1, "repeat's_area_A2": 45.0, "the_boundary's_plane_is": "a glide plane", "disturbed_atoms_per_nm2": 26.6, "net_bonds_missing_per_nm2": 13.3, "bonds_cut_in_separation_per_nm2": 44.4, "shortest_distances_A": {"bicrystal": {"Ta–Ta": 2.64}, "bulk": {"Ta–Ta": 2.86}}, "roomiest_hole's_radius_A": {"bicrystal": 2.31, "bulk": 1.85}}, "r²SCAN_sites": {"about": "The 9 most disturbed of the boundary's unlike sites, and then the bulk's.", "columns": ["element", "height_over_the_boundary_A", "in_each_repeat", "bonds", "shortest_bond_A", "mean_bond_A", "voronoi_volume_A3", "bader_charge_e"], "rows": [["Ta", 0.64, 2, 12, 2.64, 2.99, 17.6, -0.43], ["Ta", 0.84, 2, 15, 2.88, 3.2, 20.4, 0.15], ["Ta", 0.79, 2, 13, 2.77, 3.0, 17.8, 0.02], ["Ta", 1.95, 2, 12, 2.64, 3.03, 19.4, -0.03], ["Ta", 1.38, 2, 13, 2.76, 3.07, 19.3, 0.07], ["Ta", 3.13, 2, 13, 2.77, 3.02, 18.1, -0.02], ["Ta", 2.35, 2, 14, 2.76, 3.05, 18.0, 0.07], ["Ta", 2.71, 2, 14, 2.79, 3.06, 17.8, -0.01], ["Ta", 3.49, 2, 14, 2.86, 3.05, 18.4, 0.12], ["Ta", "bulk", null, 14, 2.86, 3.05, 18.0, 0.0]]}, "r²SCAN_other_forms": [{"repeat_in_coincidence_cells": 1, "boundary_energy_J_m2": 1.548, "excess_volume_A3_per_A2": 0.2}, {"repeat_in_coincidence_cells": 1, "boundary_energy_J_m2": 1.591, "excess_volume_A3_per_A2": 0.24}], "r²SCAN_structure": {"about": "The relaxed bicrystal, in Cartesian Å. One boundary lies at z = 12.61, and the other at about 0.", "cell": [[3.305, 0.0, 0.0], [0.0, 13.626, 0.0], [0.0, 0.0, 25.213]], "atoms": ["Ta 0.00 7.05 0.64", "Ta 1.65 12.17 0.79", "Ta 0.00 3.65 0.84", "Ta 1.65 9.13 1.38", "Ta 0.00 0.76 1.95", "Ta 1.65 5.66 2.35", "Ta 0.00 10.99 2.71", "Ta 1.65 2.65 3.13", "Ta 0.00 7.82 3.49", "Ta 1.65 13.02 3.89", "Ta 0.00 4.59 4.32", "Ta 1.65 9.82 4.68", "Ta 0.00 1.38 5.09", "Ta 1.65 6.61 5.49", "Ta 0.00 11.82 5.92", "Ta 1.65 3.41 6.30", "Ta 0.00 8.62 6.69", "Ta 1.65 0.20 7.12", "Ta 0.00 5.44 7.52", "Ta 1.65 10.62 7.93", "Ta 0.00 2.22 8.28", "Ta 1.65 7.42 8.72", "Ta 0.00 12.62 9.12", "Ta 1.65 4.16 9.48", "Ta 0.00 9.45 9.89", "Ta 1.65 1.16 10.26", "Ta 0.00 6.05 10.66", "Ta 1.65 11.31 11.23", "Ta 0.00 3.16 11.76", "Ta 1.65 8.27 11.81", "Ta 0.00 13.38 11.97", "Ta 0.00 6.57 13.25", "Ta 1.65 1.46 13.40", "Ta 0.00 9.97 13.45", "Ta 1.65 4.49 13.99", "Ta 0.00 12.87 14.56", "Ta 1.65 7.97 14.96", "Ta 0.00 2.64 15.32", "Ta 1.65 10.98 15.73", "Ta 0.00 5.80 16.09", "Ta 1.65 0.60 16.49", "Ta 0.00 9.04 16.93", "Ta 1.65 3.80 17.29", "Ta 0.00 12.25 17.69", "Ta 1.65 7.02 18.09", "Ta 0.00 1.81 18.52", "Ta 1.65 10.22 18.91", "Ta 0.00 5.01 19.29", "Ta 1.65 13.42 19.73", "Ta 0.00 8.19 20.13", "Ta 1.65 3.01 20.53", "Ta 0.00 11.40 20.89", "Ta 1.65 6.21 21.32", "Ta 0.00 1.01 21.73", "Ta 1.65 9.46 22.08", "Ta 0.00 4.18 22.50", "Ta 1.65 12.47 22.86", "Ta 0.00 7.57 23.26", "Ta 1.65 2.32 23.83", "Ta 0.00 10.47 24.37", "Ta 1.65 5.35 24.42", "Ta 0.00 0.24 24.57"]}, "run_times": ["search for the boundary's low forms, on the learned potential NEP89 (in LAMMPS) and the learned potential PET-MAD, 2 runs: 378 to 429 s each on 16 vCPUs (AMD EPYC).", "r²SCAN relaxation of the bulk, in our DFT code (1 atoms): 16 s on 16 vCPUs (AMD EPYC).", "r²SCAN relaxation of one form of the boundary, with single points of it and of the perfect crystal, in our DFT code, 5 runs (62 to 126 atoms): 228 to 961 s each on 16 vCPUs (AMD EPYC, AMD EPYC 9755, AMD EPYC 9R45, Intel Xeon 6975P-C).", "r²SCAN single points of the bicrystal and the perfect crystal, in our DFT code, 3 runs (62 to 66 atoms): 753 to 1,600 s each on 16 vCPUs (AMD EPYC, Intel Xeon).", "search for the weakest cut, on the learned potential PET-MAD (62 atoms): 54 s on 16 vCPUs (Intel Xeon).", "r²SCAN relaxation and single point of the cleaved cell, in our DFT code, 3 runs (35 to 62 atoms): 1,961 to 5,568 s each on 16 vCPUs (Intel Xeon).", "PBEsol relaxation of the bulk, in our DFT code (1 atoms): 15 s on 16 vCPUs (AMD EPYC).", "PBEsol single points of the bicrystal and the perfect crystal, in our DFT code (62 atoms): 296 s on 16 vCPUs (AMD EPYC).", "PBEsol single point of the cleaved cell, in our DFT code (62 atoms): 642 s on 16 vCPUs (AMD EPYC).", "RPBE relaxation of the bulk, in our DFT code (1 atoms): 19 s on 16 vCPUs (AMD EPYC).", "RPBE single points of the bicrystal and the perfect crystal, in our DFT code (62 atoms): 303 s on 16 vCPUs (AMD EPYC).", "RPBE single point of the cleaved cell, in our DFT code (62 atoms): 1,198 s on 16 vCPUs (Intel Xeon).", "search for the perfect crystal's weakest flat cut, on the learned potential PET-MAD (35 atoms): 35 s on 8 vCPUs (AMD EPYC)."]}